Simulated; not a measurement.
{"formula": "Ba2Pt6ZnB", "space_group": "R-3m", "property": "plasma frequency and Fermi velocity", "method": {"name": "r²SCAN", "program": "The DFT code and BoltzTraP2 26.3.1", "known_error": "In our tests on 28 metals, its plasma frequencies missed the measured ones by 13% in the median and were mostly too high, most of all in the magnets Fe and FeSn, at 1.7 and 2.6 times the measured."}, "notes": ["BoltzTraP2 interpolated the bands from 146 irreducible k-points. The sums over the Fermi surface are at 300 K, without spin–orbit coupling. The plasma frequency is Drude's, unscreened. All electrons are taken to have one mean free path λ, which isn't calculated. Correlations that make electrons heavier are left out."], "values": {"plasma_frequency_eV": 3.33, "rms_fermi_velocity_1e5_m_per_s": 4.64, "resistivity_times_mean_free_path_1e-16_ohm_m2": 23.6, "lowest_plasma_frequency_eV": 2.08, "highest_plasma_frequency_eV": 3.81, "resistivity_times_mean_free_path_along_best_axis_1e-16_ohm_m2": 18.5, "resistivity_times_mean_free_path_along_worst_axis_1e-16_ohm_m2": 52.2}, "structure": {"cell": {"a": 5.957, "c": 19.011}, "sites": [["Ba", "6c", 0, 0, 0.2866], ["Pt", "18h", 0.1519, 0.8481, 0.1112], ["Zn", "3a", 0, 0, 0], ["B", "3b", 0, 0, 0.5]], "relaxed_in": "r²SCAN", "starting_structure": "a calculated one from the Alexandria database"}, "ground_state": {"method": "r²SCAN", "program": "dft", "energy_above_hull_meV_per_atom": 70, "magnetic_order": "none"}, "notes_on_the_results": {"notes": ["The plasma frequency is 3.81 eV in the ab plane and 2.08 along c, with a root mean square of 3.33. On their own k-mesh, these sums have 0.38 states per eV and atom at the Fermi level.", "The resistivity times λ is 18.5 × 10⁻¹⁶ Ω m² in the ab plane and 52.2 along c, with a harmonic mean of 23.6."]}, "run_times": {"this_property": ["r²SCAN single point with band energies (10 atoms, 245 k-points, bands at 49 k-points): 28 s on 4 vCPUs (Intel Xeon).", "r²SCAN single point with band energies, 2 runs (10 atoms, 245 k-points): 14 s (bands at 320 k-points) and 17 s (bands at 146 k-points) on 16 vCPUs.", "BoltzTraP2, band interpolation and Boltzmann transport, 2 runs (10 atoms, 5 bands): 3 s (49 irreducible k-points) and 4 s (146 irreducible k-points) on 4 vCPUs (AMD EPYC).", "Together these used 11 vCPU-minutes."]}}